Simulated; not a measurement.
{"formula": "CoRuTe4", "space_group": "P2_1/c", "property": "electric field gradients and quadrupole couplings", "method": {"name": "r²SCAN", "program": "dft", "known_error": "In our tests on 74 crystals, none a known magnet or with a U, 83 quadrupole couplings lay typically 10% from the measured ones, but small ones can be far off, and in four salts with nearly degenerate d orbitals Fe's Mössbauer splittings were mostly 1.6 to 3 times too large."}, "notes": ["The gradients are for atoms at rest. Vzz is the tensor's principal value of largest size. A coupling is the size of eQVzz/h, for the isotope's tabulated quadrupole moment Q (Stone, IAEA, INDC(NDS)-0833, 2021). A site's number counts its element's sites in the structure's order.", "Spin–orbit coupling is left out, which can move the gradients at and beside Te. In our tests it moved some heavy elements' by next to nothing, and Bi's in Bi₂Se₃ by over half.", "The gradients are those of the magnetic state, whose order, uneven filling of the orbitals or slight distortion can give a site a gradient or an asymmetry that the structure's symmetry forbids. Where it makes a site's atoms differ, the largest is given. An NQR line leaves out the hyperfine field of that order, which would split it.", "The remaining notes are on the crystal's structure and ground state.", "r²SCAN can give a metal moments that are too large, or that the real one lacks, and can choose the wrong order."], "caution": "Some of these results are doubtful; see the notes after them.", "structure": {"cell": {"a": 6.398, "b": 6.441, "c": 6.429, "beta": 90.25}, "sites": [["Co", "2a", 0, 0, 0], ["Ru", "2d", 0.5, 0, 0.5], ["Te", "4e", 0.1269, 0.1291, 0.627], ["Te", "4e", 0.3714, 0.627, 0.627]], "relaxed_in": "r²SCAN", "starting_structure": "a calculated one, made by putting other elements into a structure from the Materials Project or the Crystallography Open Database and relaxing it with the learned potential PET-OMat"}, "values": {"sites": {"Co": {"Vzz_1e21_V_per_m2": -3.23, "asymmetry": 0.15, "Vzz_axis": "at 62° to its shortest bond (to Te)", "isotope": "59Co", "quadrupole_coupling_size_MHz": 32.8, "highest_NQR_line_MHz": 7.02}, "Ru": {"Vzz_1e21_V_per_m2": -4.82, "asymmetry": 0.4, "isotope": "101Ru", "quadrupole_coupling_size_MHz": 53.6, "highest_NQR_line_MHz": 15.6}, "Te1": {"Vzz_1e21_V_per_m2": 35.2, "asymmetry": 0.13}, "Te2": {"Vzz_1e21_V_per_m2": 33.4, "asymmetry": 0.06}}}, "ground_state": {"method": "r²SCAN", "program": "dft", "energy_above_hull_meV_per_atom": 37, "magnetic_order": "ferromagnetic"}, "notes_on_the_results": {"notes": ["By Löwdin's projections, Co's d orbitals hold 7.93 electrons, and dxy + dx²−y² − (dxz + dyz)/2 − dz² is −0.13, with z along the axis of Vzz. These counts move charge from anions to cations, so they compare only between sites with like neighbours, and to about 0.03 electron. A positive imbalance makes Vzz more positive, but uneven p orbitals, which aren't counted, often outweigh it.", "At Ru, Te1 and Te2, a coarser mesh of k-points may change the gradient by up to a quarter, or by 0.04 × 10²¹ V/m² where it is small."]}, "run_times": {"this_property": ["r²SCAN single point with electric field gradients, 2 runs (12 atoms, spin-polarised): 71 s (320 k-points) and 3.4 min (686 k-points) on 16 vCPUs (Intel Xeon).", "r²SCAN single point (12 atoms, 320 k-points, spin-polarised): 2.2 min on 16 vCPUs (Intel Xeon).", "Together these used 1.8 vCPU-hours."]}}